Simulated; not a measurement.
{"formula": "CaMgIn", "space_group": "I4/mmm", "property": "Bader charges", "method": {"name": "r²SCAN, with Bader's analysis of the density", "program": "our DFT code", "known_error": "In our tests on over 100 crystals, our DFT code's and VASP's mean charges of an element differed by 0.01 e in the median, and by about 0.3 e at most, in perchlorates, where our DFT code's match a calculation with all the electrons."}, "notes": ["A Bader charge is not an oxidation state: in a salt it's usually smaller, and in an alloy it also counts how the atoms share the space.", "Our own script averages the atoms' charges, and gives any maximum of the density on a bond between two like atoms of a non-metal or metalloid to those atoms.", "Electrons between the atoms, as in an electride, count as an atom's unless the density has a maximum there."], "values": {"mean_charges_e": {"Ca": 1.34, "Mg": 1.18, "In": -2.52}, "mean_basin_volumes_Å3": {"Ca": 17.3, "Mg": 11.2, "In": 56.4}}, "structure": {"cell": {"a": 4.613, "c": 15.954}, "sites": [["Ca", "4e", 0, 0, 0.1698], ["Mg", "4c", 0, 0.5, 0], ["In", "4e", 0, 0, 0.3802]], "relaxed_in": "r²SCAN", "starting_structure": "a calculated one, made by putting other elements into a structure from the Materials Project or the Crystallography Open Database and relaxing it with the learned potential PET-OMat"}, "ground_state": {"method": "r²SCAN", "program": "our DFT code", "energy_above_hull_meV_per_atom": 51, "magnetic_order": "none"}, "notes_on_the_results": {"notes": ["The remaining notes are on the crystal's structure and ground state.", "The crystal lies 51 meV per atom above another structure of this formula, one from OQMD in space group P-62m."]}, "run_times": {"this_property": ["Our DFT code, r²SCAN single point with Bader charges (6 atoms, 512 k-points): 25 s on 4 vCPUs (Intel Xeon)."]}}